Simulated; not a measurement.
{"formula": "C10H18O4Pb", "space_group": "P-1", "property": "effective masses", "method": {"name": "r²SCAN+rVV10 without spin–orbit coupling or phonons, as the bare bands' conductivity masses, averaged over each edge's carriers at 300 K", "program": "The DFT code and BoltzTraP2 26.3.1"}, "notes": ["The layers lie in the ab plane.", "A carrier's mass is the harmonic mean over directions.", "The distance to the next band is the least at one k-point, among the states within 0.1 eV of the edge.", "A density-of-states mass gives the effective density of states at 300 K, and can lie under the conductivity mass where a band isn't parabolic.", "Spin–orbit coupling on its heavy atoms can change the masses markedly.", "Values are capped at 50 mₑ. A heavier mass is only rough, and the interpolation's noise can make it far too light.", "Coordinates of k are in the reciprocal axes of the conventional cell.", "The remaining notes are on the crystal's structure and ground state.", "The gap in r²SCAN+rVV10 is typically 20 to 30% too narrow, by our tests.", "With spin–orbit coupling a gap in r²SCAN+rVV10 is usually too narrow, so it needn't be nearer the real one than the gap without."], "caution": "Some of these results are doubtful; see the notes after them.", "values": {"electron_mass_mₑ": 3.1, "electron_masses_by_direction_mₑ": {"at 19° from a": 1.6, "at 19° from the normal to the ac plane": 3.2, "normal to the ab plane": "over 50"}, "electron_mass_within_layers_mₑ": 2.1, "electron_density_of_states_mass_mₑ": 2.7, "effective_density_of_conduction_states_at_300_K_per_cm3": 1.1e+20, "conduction_bottom_at": "zone-boundary point k = (0, 0, 0.5)", "distance_to_the_next_conduction_band_eV": 0.21, "hole_mass_mₑ": 3.3, "hole_masses_by_direction_mₑ": {"along b": 1.1, "along a": 32, "normal to the ab plane": "over 50"}, "hole_mass_within_layers_mₑ": 2.2, "hole_density_of_states_mass_mₑ": 6.1, "effective_density_of_valence_states_at_300_K_per_cm3": 3.8e+20, "valence_top_at": "near k = (0.31, 0.5, −0.58)", "distance_to_the_next_valence_band_eV": 0.04}, "structure": {"cell": {"a": 4.59, "b": 7.12, "c": 17.781, "alpha": 91.51, "beta": 95.51, "gamma": 90.38}, "sites": [["Pb", "2i", 0.2229, 0.2568, 0.0411], ["H", "2i", 0.0365, 0.7001, 0.4895], ["H", "2i", 0.0747, 0.1305, 0.3128], ["H", "2i", 0.1436, 0.13, 0.458], ["H", "2i", 0.1422, 0.8556, 0.2275], ["H", "2i", 0.2017, 0.3621, 0.3155], ["H", "2i", 0.2127, 0.5406, 0.6092], ["H", "2i", 0.1772, 0.863, 0.3721], ["H", "2i", 0.2631, 0.3662, 0.4616], ["H", "2i", 0.2683, 0.5365, 0.7553], ["H", "2i", 0.2633, 0.6212, 0.2295], ["H", "2i", 0.2662, 0.2658, 0.6966], ["H", "2i", 0.3354, 0.7743, 0.6114], ["H", "2i", 0.3214, 0.6346, 0.3769], ["H", "2i", 0.3278, 0.3011, 0.8445], ["H", "2i", 0.4102, 0.7617, 0.7552], ["H", "2i", 0.3996, 0.0363, 0.6993], ["H", "2i", 0.4185, 0.0584, 0.8413], ["H", "2i", 0.4818, 0.1757, 0.5761], ["C", "2i", 0.0024, 0.2766, 0.3155], ["C", "2i", 0.0687, 0.2755, 0.4587], ["C", "2i", 0.0786, 0.7268, 0.8281], ["C", "2i", 0.1381, 0.6866, 0.6114], ["C", "2i", 0.2034, 0.6842, 0.7544], ["C", "2i", 0.2829, 0.7668, 0.0883], ["C", "2i", 0.3378, 0.7678, 0.2295], ["C", "2i", 0.3797, 0.7829, 0.3727], ["C", "2i", 0.4679, 0.1838, 0.6982], ["C", "2i", 0.4925, 0.7989, 0.1582], ["O", "2i", 0.1741, 0.6056, 0.0742], ["O", "2i", 0.1779, 0.2098, 0.1728], ["O", "2i", 0.215, 0.9027, 0.0452], ["O", "2i", 0.2282, 0.6958, 0.8904]], "relaxed_in": "r²SCAN+rVV10", "starting_structure": "a measured one from the Crystallography Open Database"}, "ground_state": {"method": "r²SCAN+rVV10", "program": "dft", "energy_above_hull_meV_per_atom": 60, "magnetic_order": "none"}, "notes_on_the_results": {"notes": ["Electrons, whose edge lies at the zone-boundary point k = (0, 0, 0.5): 1.57 mₑ at 19° from a, 3.18 at 19° from the normal to the ac plane and 78 normal to the ab plane, with a harmonic mean of 3.11. Within the layers the mass runs from 1.57 mₑ at 19° from a to 3.18 at 19° from the normal to the ac plane, with a harmonic mean of 2.10. Their density-of-states mass, with all bands and valleys, is 2.67 mₑ. At the edge's own wavevector, the next band lies 0.29 eV higher. Among the states within 0.1 eV of the edge, that vertical distance falls to about 0.21 eV.", "Holes, whose edge lies at a point near k = (0.31, 0.5, −0.58): 1.15 mₑ along b, 32.0 along a and 3500 normal to the ab plane, with a harmonic mean of 3.32. Within the layers the mass runs from 1.15 mₑ along b to 32.0 along a, with a harmonic mean of 2.21. Their density-of-states mass, with all bands and valleys, is 6.15 mₑ. At the edge's own wavevector, the next band lies 0.18 eV lower. Among the states within 0.1 eV of the edge, that vertical distance falls to about 0.04 eV.", "HSE06 puts the valence top at zone-boundary point k = (0.5, −0.5, 0), so the holes' masses may differ from these.", "The remaining notes are on the crystal's structure and ground state.", "Its volume ends 5% smaller than in the measured structure from which it began. The calculation leaves out thermal and zero-point expansion."], "on_the_method": {"known_error": "We have no test on bands as narrow as its electrons' and holes', whose masses depend strongly on the functional, and whose real carriers often hop as small polarons."}}, "run_times": {"this_property": ["r²SCAN+rVV10 single point with band energies, 6 runs (66 atoms, 16 k-points): from 10 s (bands at 1 k-point) to 72 s (bands at 320 k-points) on 16 vCPUs (AMD EPYC), summing to 3.9 min.", "BoltzTraP2, band interpolation and Boltzmann transport (66 atoms, 4 bands, 571 irreducible k-points): 4 s on 4 vCPUs (Intel Xeon).", "Together these used 63 vCPU-minutes."]}}